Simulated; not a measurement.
{"what": "The passage of one CO molecule from the gas through monolayer h-BN with a six-atom hole (one ring) whose 6 rim atoms each carry one H.", "series": ["Gases through monolayer h-BN with a six-atom hole (one ring) whose 6 rim atoms each carry one H (the gas changes)", "CO through openings in monolayer h-BN (the opening changes)", "CO through sheets with a six-atom hole (one ring) whose 6 rim atoms each carry one H (the sheet changes)"], "method": "Plane-wave PAW DFT in VASP 6.6.1, with Gaussian smearing of 0.01 eV, and a correction of the energy for the cell's dipole. Structures, and every value that names no other method, are from r²SCAN+rVV10 on Γ alone, at its own lattice constant. Structures, paths and vibrations are on quicker settings (450 eV, coarser grids and softer datasets), and the values under energies are single points at 500 eV. At each minimum and top the next lower total moment was tried too. So was the next higher, if the free guest and the empty sheet have that much, if moments were opposed, or if the gap for turning a spin was under 1.2 eV. Where a low-lying state had two or more unpaired electrons on separate atoms, one start with those opposed was tried as well. The values of HSE06+D3(BJ), rev-vdW-DF2, RPBE+D3(0) are single points at those structures, from r²SCAN+rVV10's lowest spin state and any of another total within 0.4 eV, and not their own minima or saddles. D3 is added by the library dftd3, with no three-body term. The periodic cell is neutral, with one guest, and the sheet free-standing, with no substrate or field. Spin is collinear, with no spin–orbit coupling. Energies are static, with no zero-point or thermal terms, except where they say so.", "search": "The learned potential PET-MAD-S 1.6 proposed the structures. It relaxed the gas from 36 random places and turns within the sheet, each at a fixed height and within 3.1 Å of the defect's middle, and from ten above it. From 3 of the lowest of those in which the gas and the sheet stayed whole, it pulled the gas out to both sides, which gave 3 whole ways through. r²SCAN+rVV10 followed the lowest from end to end, by our own optimiser: each image was relaxed across the path, with a spring to its proposed place, and the saddles of any highest humps were then converged with no spring. A saddle's order was tested only in the gas's own vibrations. Minima were relaxed in r²SCAN+rVV10 with every atom free and the cell fixed. No way was tried on which the gas comes out in pieces or changes atoms with the sheet, and reactions weren't searched for, so a lower route or minimum may exist.", "lab_check": "This kind missed four of its five marks against measurements, in r²SCAN+rVV10, one of them only for want of two rates. The barriers out of bilayer silica's cage for Ar, Kr and Xe are 1% under, 11% over and 22% over those that we infer from release temperatures on Ru (Zhong et al., Adv. Funct. Mater. 29, 1806583), so their rise from Ar to Xe is 57% too steep. Ten wells on graphene are 19% deeper in all than values scaled from graphite's, and neon's twice as deep. Three wells' heights are within 4%. Of twelve measured limits on rates through perfect sheets, ten are met, and for two we have no rate. We found no measured barrier for a known vacancy, boundary or hole, so those are unchecked.", "known_errors": "The search can miss a lower path or minimum. Eight random cases were searched again, harder and from another seed: seven gave the same within 2 meV, and one a top 16% higher. In cells 1.8 times as large, three cases on graphene and h-BN had tops and wells within 7%. The other functionals are at the main one's lattice constant, so part of their spread is strain. In graphene and h-BN, RPBE gains about 0.8 eV for each Å by which the sheet's bonds lengthen in all, which can be most of a low barrier, and rev-vdW-DF2 a third of that. On the chalcogenides that turns the relaxations' noise into up to 0.01 eV, or all of helium's well. ", "definitions": "Energies count from the free, relaxed gas and the empty sheet, unless they say otherwise. The path runs from above the sheet to below it. A height is that of the gas's centre of mass over the sheet's middle plane, as that lies about the opening. A well is a minimum in which the gas is whole, and none of its atoms lies within 1.2 times their covalent radii's sum of one of the sheet's. A minimum that fails that test counts as bonded, but for a noble gas's. The energy that is simply called the well's is that of the lowest before the path's first hump, or where the faces are alike, of any deeper one after its last, whose mirror image would come first. One within the opening is any between the first and last humps, and can lie outside the sheet. The contacts are the shortest, and the tightest for the atoms' covalent radii, and needn't be whole shells. An element's widening is the mean move, away from the gas and within the sheet's plane, of its atom that is nearest to the gas and any up to 0.3 Å further. A tilt is the angle of the line from its O to its C from the upward normal.", "empty_sheet": {"cell": "B33N33H6", "lattice_constant_A": 2.498, "faces_are_alike": true, "widest_straight_channel_radius_to_the_nuclei_A": 1.72, "buckling_A": 0.01, "cell_moment_muB": 0, "gap_between_the_cells_levels_at_Γ_eV": {"r²SCAN+rVV10": 4.93, "HSE06+D3(BJ)": 5.62}, "about": "It was relaxed from the lowest form that an earlier search, in our DFT code, had found from starts near the plain cut. One whose atoms have hopped to other sites could be lower.", "largest_move_as_the_opening_relaxed_A": 0.17}, "free_gas": {"bonds_A": ["O–C 1.135"], "moment_muB": 0}, "energies": {"top_over_the_free_gas_eV": {"r²SCAN+rVV10": 1.3, "HSE06+D3(BJ)": 1.45, "rev-vdW-DF2": 1.26, "RPBE+D3(0)": 1.07}, "well_over_the_free_gas_eV": {"r²SCAN+rVV10": -0.128, "HSE06+D3(BJ)": -0.11, "rev-vdW-DF2": -0.115, "RPBE+D3(0)": -0.134}, "well_before_the_top_over_the_free_gas_eV": {"r²SCAN+rVV10": -0.123, "rev-vdW-DF2": -0.105, "RPBE+D3(0)": -0.121}, "top_over_the_well_eV": {"r²SCAN+rVV10": 1.42, "HSE06+D3(BJ)": 1.56, "rev-vdW-DF2": 1.37, "RPBE+D3(0)": 1.21}}, "the_gas's_vibrations_per_cm": {"about": "Harmonic, with the sheet held still, and negative where imaginary. Those under about 100 are within the noise.", "free": [2191], "at_the_top": [133, 178, 216, 220, 2117], "along_the_path": -83}, "what_zero_point_energy_would_add_to_the_top_eV": 0.042, "rates": {"about": "Passages a second through one opening, from the gas at 1 bar, by harmonic transition-state theory with no tunnelling: the prefactor times exp(−top/kT). The prefactor has the ideal gas's free energy, and its vibrations and zero-point energy, free and at the top, with the sheet held still and soft or imaginary modes taken as at least 50 cm⁻¹. It counts one saddle, however many alike there are, and assumes that the opening is empty, so it's rough, by a factor of ten or more. A method whose rate would exceed that at which the gas arrives at the channel is left out.", "at_25_C": {"the_gas's_entropy_J_per_mol_K": 198, "log10_of_arrivals_per_s": 8.4, "log10_of_the_prefactor_per_s": 4.2, "log10_of_the_rate_per_s": {"r²SCAN+rVV10": -17.8, "HSE06+D3(BJ)": -20.3, "rev-vdW-DF2": -17.1, "RPBE+D3(0)": -13.9}, "spread_in_decades": 6.4}, "at_400_C": {"the_gas's_entropy_J_per_mol_K": 222, "log10_of_arrivals_per_s": 8.3, "log10_of_the_prefactor_per_s": 4.8, "log10_of_the_rate_per_s": {"r²SCAN+rVV10": -5.0, "HSE06+D3(BJ)": -6.1, "rev-vdW-DF2": -4.7, "RPBE+D3(0)": -3.3}, "spread_in_decades": 2.8}}, "well_before_the_top": {"height_A": 2.52, "from_the_axis_A": 0.54, "tilt_degrees": 67, "own_bonds_A": ["O–C 1.136"], "closest_contacts_A": ["C to B 3.44", "O to H 2.95", "C to H 3.06", "O to H 2.99", "O to H 2.99", "O to H 3.04"], "bader_charge_e": -0.01, "largest_move_of_a_sheet_atom_A": 0.22, "cell_moment_muB": 0, "gap_between_the_cells_levels_at_Γ_eV": {"r²SCAN+rVV10": 4.09, "HSE06+D3(BJ)": 5.16}}, "well_after_the_top": {"height_A": -2.49, "from_the_axis_A": 0.55, "tilt_degrees": 95, "own_bonds_A": ["O–C 1.136"], "closest_contacts_A": ["C to B 3.24", "C to H 2.93", "O to H 3.00"], "bader_charge_e": -0.01, "largest_move_of_a_sheet_atom_A": 0.36, "cell_moment_muB": 0, "gap_between_the_cells_levels_at_Γ_eV": {"r²SCAN+rVV10": 4.07, "HSE06+D3(BJ)": 5.12}}, "top_of_the_path": {"height_A": -0.13, "from_the_axis_A": 0.12, "tilt_degrees": 152, "own_bonds_A": ["O–C 1.142"], "closest_contacts_A": ["O to H 2.08", "O to H 2.09", "C to H 2.25", "C to H 2.25", "C to H 2.30", "C to H 2.30"], "bader_charge_e": -0.04, "widening_A": {"H": 0.15}, "largest_move_of_a_sheet_atom_A": 1.46, "cell_moment_muB": 0, "gap_between_the_cells_levels_at_Γ_eV": {"r²SCAN+rVV10": 3.58, "HSE06+D3(BJ)": 4.65}, "energy_of_deforming_the_sheet_alone_eV": 0.71}, "path": {"about": "In r²SCAN+rVV10 on the quicker settings, with the smearing's entropy. Here energies count from the first image, in which the gas is already near the sheet, at about -0.08 eV from the free gas. The images include the saddles that were climbed. The others are only roughly relaxed, on springs, and can lie a few per cent over those. Of two humps that mirror each other only one was climbed.", "images_height_A": [3.41, 2.9, 2.39, 2.0, 1.53, 1.05, 0.59, 0.17, -0.13, -0.67, -1.06, -1.46, -1.9, -2.38, -2.88, -3.4], "images_eV": [0.0, -0.03, -0.01, 0.15, 0.41, 0.74, 1.1, 1.3, 1.34, 1.18, 0.79, 0.31, 0.04, -0.04, -0.03, 0.0], "images_tilt_degrees": [130, 133, 128, 153, 154, 147, 149, 152, 152, 150, 149, 137, 109, 95, 82, 81], "saddles": [{"height_A": -0.13, "eV": 1.34}]}, "structures": {"about": "Cartesian positions in Å, from r²SCAN+rVV10, of the guest and then of 24 of the sheet's atoms about its way.", "cell": [[14.99, 0.0, 0.0], [-7.495, 12.982, 0.0], [0.0, 0.0, 14.0]], "empty": ["B -1.25 3.61 0.00", "N 0.00 2.95 0.00", "B 2.50 -2.89 0.00", "N 2.55 -1.47 0.00", "B 2.53 1.46 0.01", "N 3.75 0.73 0.00", "B 1.25 3.61 0.00", "N 2.51 2.88 0.00", "B 3.75 -0.72 0.00", "N -3.75 0.73 0.00", "B -2.50 -2.89 0.00", "N -1.24 -3.61 0.00", "B -3.75 -0.72 0.00", "N -2.55 -1.47 -0.01", "B -2.53 1.46 0.00", "N -2.51 2.88 0.00", "B 0.00 -2.92 0.00", "N 1.24 -3.61 0.00", "H 0.00 -1.72 0.00", "H -1.68 -0.97 -0.01", "H -1.49 0.86 0.00", "H 0.00 1.94 0.00", "H 1.49 0.86 0.01", "H 1.68 -0.97 0.01"], "well_before_the_top": ["O -0.04 0.15 2.31", "C 0.72 0.87 2.75", "B -1.25 3.61 -0.06", "N 0.00 2.95 -0.10", "B 2.50 -2.89 0.02", "N 2.55 -1.47 0.02", "B 2.53 1.46 -0.11", "N 3.75 0.73 -0.04", "B 1.25 3.61 -0.07", "N 2.51 2.88 -0.08", "B 3.75 -0.72 -0.01", "N -3.75 0.73 -0.01", "B -2.50 -2.89 0.04", "N -1.24 -3.61 0.04", "B -3.75 -0.72 0.02", "N -2.55 -1.47 0.05", "B -2.53 1.46 -0.08", "N -2.51 2.88 -0.05", "B 0.00 -2.92 0.02", "N 1.25 -3.61 0.03", "H 0.00 -1.72 -0.02", "H -1.68 -0.97 0.07", "H -1.50 0.86 -0.16", "H 0.00 1.94 -0.14", "H 1.50 0.86 -0.21", "H 1.68 -0.97 0.00"], "well_after_the_top": ["O -0.01 0.09 -2.42", "C -1.00 0.64 -2.51", "B -1.25 3.61 0.12", "N 0.00 2.95 0.13", "B 2.51 -2.89 -0.10", "N 2.55 -1.47 -0.14", "B 2.53 1.46 0.01", "N 3.75 0.73 -0.06", "B 1.25 3.61 0.06", "N 2.51 2.88 0.02", "B 3.75 -0.72 -0.09", "N -3.75 0.73 0.14", "B -2.50 -2.89 0.01", "N -1.24 -3.61 -0.03", "B -3.76 -0.72 0.09", "N -2.55 -1.47 0.08", "B -2.53 1.46 0.22", "N -2.51 2.89 0.16", "B 0.00 -2.92 -0.04", "N 1.25 -3.61 -0.08", "H 0.00 -1.72 -0.02", "H -1.68 -0.97 0.12", "H -1.50 0.87 0.36", "H 0.00 1.94 0.18", "H 1.49 0.86 0.06", "H 1.68 -0.97 -0.16"], "top_of_the_path": ["O 0.09 -0.06 0.28", "C -0.37 0.21 -0.73", "B -1.25 3.62 0.45", "N 0.02 2.96 0.43", "B 2.51 -2.91 -0.56", "N 2.59 -1.50 -0.77", "B 2.58 1.53 -0.62", "N 3.78 0.74 -0.49", "B 1.26 3.61 0.10", "N 2.50 2.89 -0.13", "B 3.78 -0.72 -0.56", "N -3.78 0.73 0.59", "B -2.50 -2.89 0.10", "N -1.25 -3.61 -0.14", "B -3.76 -0.73 0.44", "N -2.56 -1.50 0.43", "B -2.60 1.50 0.89", "N -2.52 2.91 0.59", "B -0.04 -3.00 -0.62", "N 1.24 -3.64 -0.49", "H -0.12 -1.97 -1.20", "H -1.70 -1.04 0.67", "H -1.69 0.97 1.44", "H 0.05 1.99 0.66", "H 1.65 1.08 -1.19", "H 1.74 -1.00 -0.96"]}, "run_times": ["r²SCAN+rVV10 relaxations of the perfect sheet's unit in VASP, at eight lattice constants (2 atoms): 412 s on 8 vCPUs (AMD EPYC).", "r²SCAN+rVV10 relaxation in VASP, with any trials of other spin states, 7 runs (72 to 74 atoms): 176 to 6,676 s each on 16 vCPUs (AMD EPYC, Intel Xeon).", "r²SCAN+rVV10 relaxation in VASP, with any trials of other spin states (2 atoms): 258 s on 8 vCPUs (AMD EPYC).", "a search for resting places and paths, by the learned potential PET-MAD-S 1.6 (74 atoms): 734 s on 8 vCPUs (Intel Xeon).", "r²SCAN+rVV10 relaxation of one image across its path, in VASP, 16 runs (74 atoms): 200 to 946 s each on 16 vCPUs (AMD EPYC, Intel Xeon).", "r²SCAN+rVV10 search for a saddle in VASP, with the guest's vibrations and any trials of other spin states there (74 atoms): 975 s on 16 vCPUs (Intel Xeon).", "single points in VASP, with any trials of other spin states, by r²SCAN+rVV10, rev-vdW-DF2, RPBE+D3(0), 4 runs (72 to 74 atoms): 350 to 637 s each on 16 vCPUs (AMD EPYC).", "single points in VASP, with any trials of other spin states, by r²SCAN+rVV10, HSE06+D3(BJ), 4 runs (72 to 74 atoms): 226 to 351 s each on 32 vCPUs (AMD EPYC).", "single points in VASP, with any trials of other spin states, by r²SCAN+rVV10 (72 atoms): 162 s on 16 vCPUs (AMD EPYC).", "the guest's vibrations by finite differences, in r²SCAN+rVV10, in VASP (2 atoms): 657 s on 8 vCPUs (AMD EPYC).", "single points in VASP, with any trials of other spin states, by r²SCAN+rVV10, rev-vdW-DF2, RPBE+D3(0) (2 atoms): 304 s on 8 vCPUs (AMD EPYC).", "single points in VASP, with any trials of other spin states, by r²SCAN+rVV10, HSE06+D3(BJ) (2 atoms): 256 s on 8 vCPUs (AMD EPYC).", "single points in VASP, with any trials of other spin states, by r²SCAN+rVV10 (2 atoms): 113 s on 8 vCPUs (AMD EPYC)."]}